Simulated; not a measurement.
{"formula": "Ca2Pd4ZnSn3", "space_group": "P-4m2", "property": "plasma frequency and Fermi velocity", "method": {"name": "r²SCAN", "program": "The DFT code and BoltzTraP2 26.3.1", "known_error": "In our tests on 28 metals, its plasma frequencies missed the measured ones by 13% in the median and were mostly too high, most of all in the magnets Fe and FeSn, at 1.7 and 2.6 times the measured."}, "notes": ["BoltzTraP2 interpolated the bands from 637 irreducible k-points. The sums over the Fermi surface are at 300 K, without spin–orbit coupling. The plasma frequency is Drude's, unscreened. All electrons are taken to have one mean free path λ, which isn't calculated. Correlations that make electrons heavier are left out."], "values": {"plasma_frequency_eV": 5.1, "rms_fermi_velocity_1e5_m_per_s": 6.76, "resistivity_times_mean_free_path_1e-16_ohm_m2": 13.2, "lowest_plasma_frequency_eV": 4.31, "highest_plasma_frequency_eV": 5.45, "resistivity_times_mean_free_path_along_best_axis_1e-16_ohm_m2": 11.2, "resistivity_times_mean_free_path_along_worst_axis_1e-16_ohm_m2": 20.7}, "structure": {"cell": {"a": 4.484, "c": 10.686}, "sites": [["Ca", "2g", 0, 0.5, 0.2501], ["Pd", "1a", 0, 0, 0], ["Pd", "1b", 0.5, 0.5, 0], ["Pd", "2g", 0, 0.5, 0.626], ["Zn", "1c", 0.5, 0.5, 0.5], ["Sn", "1d", 0, 0, 0.5], ["Sn", "2g", 0, 0.5, 0.8686]], "relaxed_in": "r²SCAN", "starting_structure": "a calculated one from the Alexandria database"}, "ground_state": {"method": "r²SCAN", "program": "dft", "energy_above_hull_meV_per_atom": 52, "magnetic_order": "none"}, "notes_on_the_results": {"notes": ["The plasma frequency is 5.45 eV in the ab plane and 4.31 along c, with a root mean square of 5.10. On their own k-mesh, these sums have 0.47 states per eV and atom at the Fermi level.", "The resistivity times λ is 11.2 × 10⁻¹⁶ Ω m² in the ab plane and 20.7 along c, with a harmonic mean of 13.2."]}, "run_times": {"this_property": ["r²SCAN single point with band energies (10 atoms, 216 k-points, bands at 50 k-points): 24 s on 4 vCPUs (AMD EPYC).", "r²SCAN single point with band energies, 6 runs (10 atoms, 216 k-points): from 15 s (bands at 105 k-points) to 43 s (bands at 637 k-points) on 16 vCPUs (AMD EPYC), summing to 3.3 min.", "BoltzTraP2, band interpolation and Boltzmann transport, 4 runs (10 atoms, 8 bands): from 5 s (50 irreducible k-points) to 12 s (637 irreducible k-points) on 4 vCPUs (AMD EPYC), summing to 31 s.", "Together these used 56 vCPU-minutes."]}}